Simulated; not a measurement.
{"formula": "Rh2MnGe", "space_group": "I4/mmm", "property": "relaxed structure and ground state", "method": {"name": "RPBE", "program": "dft", "in_general": "The crystal is relaxed with density functional theory in a plane-wave PAW code, using RPBE, a GGA functional, with spin. DFT starts from a learned potential's guess (PET-MAD or PET-OMat) where that lies near the starting structure, and from the starting structure too where the guess goes far. A few collinear magnetic orders are tried wherever a moment survives, and the relaxation keeps the starting symmetry unless such an order lowers it. All this is at 0 K, for perfectly ordered crystals, without zero-point energy, spin–orbit coupling, a Hubbard U or long-range dispersion forces."}, "structure": {"cell": {"a": 4.102, "c": 6.781}, "sites": [["Rh", "4d", 0, 0.5, 0.25], ["Mn", "2a", 0, 0, 0], ["Ge", "2b", 0, 0, 0.5]], "relaxed_in": "RPBE", "starting_structure": "a calculated one from the Materials Project", "before_relaxation": {"space_group": "Fm-3m", "cell": {"a": 6.041}, "sites": [["Rh", "8c", 0.25, 0.25, 0.25], ["Mn", "4a", 0, 0, 0], ["Ge", "4b", 0.5, 0.5, 0.5]]}}, "values": {"volume_Å3_per_atom": 14.26, "density_g_per_cm3": 9.7, "formation_energy_eV_per_atom": -0.46, "band_gap_eV": 0.0, "magnetic_order": "antiferromagnetic", "net_spin_moment_μB_per_formula_unit": 0.0, "largest_atomic_spin_moment_μB": 3.66}, "notes_on_the_results": {"notes": ["Relaxed Rh₂MnGe: space group I4/mmm, 4 atoms in the primitive cell, 14.26 Å³ per atom, 9.70 g/cm³", "The crystal began in space group Fm-3m with 4 atoms in the primitive cell, and lost some of that symmetry.", "Neighbours: Rh has 4 Mn at 2.66 Å, 4 Ge at 2.66 Å and 4 Rh at 2.90 Å [cuboctahedron]. Mn has 8 Rh at 2.66 Å and 4 Ge at 2.90 Å [cuboctahedron]. Ge has 8 Rh at 2.66 Å and 4 Mn at 2.90 Å [cuboctahedron].", "Formation energy: −0.460 eV per atom, from fcc Rh (space group Fm-3m), α-Mn (space group I-43m, taken as ferrimagnetic, unlike the real metal) and Ge (space group Fd-3m).", "Magnetism: antiferromagnetic, with no net moment. Spins are parallel out to 4.10 Å, and opposed in all of the Mn–Mn pairs at 4.46 Å and in none at 5.80 Å. The spins form alternating (001) layers, 3.4 Å apart. In the usual cubic axes of the undistorted crystal, they are (100) layers. The moments within atomic spheres, whose radii are about 0.4 of each atom's shortest bond and so grow with it, are Mn ±3.66, Ge ±0.05 μB.", "This is the lowest state found from six collinear starts. On the structure relaxed from parallel spins, rougher runs with fewer k-points give the states these energies in meV per Mn, by the share of Mn–Mn pairs that are opposed: parallel, 0; 1/4 at 4.33 Å and half at 6.12 Å, +44; 2/3 at 4.33 Å and 1/3 at 6.12 Å, +58; half at 4.33 Å and all at 6.12 Å, +71; this order (2/3 at 4.33 Å and none at 6.12 Å), +71. With each relaxed and with the full k-points, this state lies 45 meV per Mn below parallel spins.", "This order ends lower than in the list, after a relaxation that strains the crystal by up to 10.3%.", "Band gap (RPBE): none, so it is a metal. Its electrons could fill whole bands, but these overlap the next by at least 1.04 eV. The density of states at the Fermi level, averaged over about 0.1 eV, is 0.24 per eV per atom."]}, "run_times": {"this_calculation": ["RPBE single point, 11 runs (spin-polarised): from 6 s (4 atoms, 6×6×6 k-mesh) to 27 s (8 atoms, 720 k-points) on 4 vCPUs (Intel Xeon), summing to 2.7 min.", "RPBE relaxation, 5 runs (spin-polarised): from 13 s (4 atoms, 9×9×9 k-mesh, 5 steps) to 40 s (8 atoms, 384 k-points, 7 steps) on 4 vCPUs (Intel Xeon), summing to 2.4 min.", "RPBE relaxation, 2 runs (8 atoms, spin-polarised, 5 steps): 6 s (392 k-points) and 13 s (720 k-points) on 16 vCPUs (AMD EPYC).", "RPBE single point (4 atoms, 8×8×8 k-mesh, spin-polarised, light settings): 6 s on 4 vCPUs (Intel Xeon).", "RPBE single point with band energies (8 atoms, 720 k-points, bands at 193 k-points, spin-polarised): 15 s on 16 vCPUs (Intel Xeon).", "Together these used 30 vCPU-minutes."]}}